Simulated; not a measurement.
{"formula": "Y4CuS2", "space_group": "Cmcm", "property": "electric field gradients and quadrupole couplings", "method": {"name": "r²SCAN", "program": "dft", "known_error": "In our tests on 74 crystals, 83 quadrupole couplings of various elements lay typically 10% from the measured ones, and within 25% four times in five, though small ones can be far off."}, "notes": ["The gradients are for atoms at rest. Vzz is the tensor's principal value of largest size. A coupling is the size of eQVzz/h, for the isotope's tabulated quadrupole moment Q (Stone, IAEA, INDC(NDS)-0833, 2021). A site's number counts its element's sites in the structure's order."], "caution": "Some of these results are doubtful; see the notes after them.", "values": {"sites": {"Y1": {"Vzz_1e21_V_per_m2": 1.56, "asymmetry": 0.01}, "Y2": {"Vzz_1e21_V_per_m2": 1.41, "asymmetry": 0.3}, "Y3": {"Vzz_1e21_V_per_m2": -3.7, "asymmetry": 0.22}, "Cu": {"Vzz_1e21_V_per_m2": -4.12, "asymmetry": 0.26, "Vzz_axis": "along c", "isotope": "63Cu", "quadrupole_coupling_size_MHz": 21.9, "highest_NQR_line_MHz": 11.1}, "S": {"Vzz_1e21_V_per_m2": -0.24, "asymmetry": 0.59, "isotope": "33S", "quadrupole_coupling_size_MHz": 0.396, "highest_NQR_line_MHz": 0.209}}}, "structure": {"cell": {"a": 3.864, "b": 12.677, "c": 13.533}, "sites": [["Y", "4a", 0, 0, 0], ["Y", "4c", 0, 0.4473, 0.25], ["Y", "8f", 0, 0.276, 0.6231], ["Cu", "4c", 0, 0.113, 0.25], ["S", "8f", 0, 0.3625, 0.0607]], "relaxed_in": "r²SCAN", "starting_structure": "a guess, made by putting other elements into another crystal's structure, and relaxing or resizing it with learned potentials"}, "ground_state": {"method": "r²SCAN", "program": "dft", "energy_above_hull_meV_per_atom": 8, "magnetic_order": "none"}, "notes_on_the_results": {"notes": ["By Löwdin's projections, Cu's d orbitals hold 9.67 electrons, and dxy + dx²−y² − (dxz + dyz)/2 − dz² is −0.01, with z along the axis of Vzz. These counts move charge from anions to cations, so they compare only between sites with like neighbours, and to about 0.03 electron. A positive imbalance makes Vzz more positive, but uneven p orbitals, which aren't counted, often outweigh it.", "At Y1, Y2, Y3 and S, a coarser mesh of k-points may change the gradient by up to a quarter, or by 0.04 × 10²¹ V/m² where it is small."]}, "run_times": {"this_property": ["r²SCAN single point with electric field gradients, 2 runs (14 atoms): 15 s (324 k-points) and 21 s (640 k-points) on 16 vCPUs (AMD EPYC).", "r²SCAN single point (14 atoms, 324 k-points): 15 s on 16 vCPUs (AMD EPYC).", "Together these used 14 vCPU-minutes."]}}